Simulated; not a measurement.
{"series": "The ions of TiF₄₋ₙ(NH2)ₙ, in the gas", "what_changes": "the number of F ligands that NH2 replaces, n", "about": "These values are gathered from the members' own records, and the series may have further members that aren't given here. A pair of members is compared in the methods that have both. The methods disagree on it if two put it in opposite orders, each by more than any stated margin, and it's otherwise too close to tell if one is within that margin. Signs are counted likewise. A percentage is null where the mean size is within the margin. Agreement between methods doesn't show that they're right.", "quantities": [{"quantity": "the vertical ionisation energy, in eV", "methods_and_checks": ["Single points in PySCF, in a triple-zeta basis with diffuse functions (quadruple zeta for CCSD(T)), on ωB97X-D3(BJ) structures, with a shared spin–orbit shift and, unless the value is vertical, zero-point energy. A member may never have been made. The check that follows covers only the members that are marked as within it. On 24 measured vertical ionisation energies of transition metals' compounds (d⁰ and d¹⁰ halides and oxides, metallocenes and two carbonyls), ωB97M-V is off by a mean of 0.22 eV (2.3%), which passes the limit of 5% that was set beforehand, as do its trends."], "members": [{"member": "TiF4", "note": "It's within the check.", "ωB97M-V": 15.35, "PBE0-D3(BJ)": 14.92, "r²SCAN-D4": 14.33, "B2GP-PLYP-D3(BJ)": 15.38, "CCSD(T)": 15.54}, {"member": "TiF3(NH2)", "ωB97M-V": 10.9, "PBE0-D3(BJ)": 10.8, "r²SCAN-D4": 10.65, "B2GP-PLYP-D3(BJ)": 10.86, "CCSD(T)": 10.94}, {"member": "Ti(NH2)4", "note": "In the reference determinant of B2GP-PLYP-D3(BJ), Ti(NH2)4⁺ at the neutral's structure is a mixture of spins (⟨S²⟩ is 0.91, against 0.75 for a pure doublet), which makes B2GP-PLYP-D3(BJ) less sure.", "ωB97M-V": 9.01, "PBE0-D3(BJ)": 8.63, "r²SCAN-D4": 8.33, "B2GP-PLYP-D3(BJ)": 8.93, "CCSD(T)": 9.0}], "agreement": {"margin": 0.05, "all methods": {"on_each_member's_sign": {"agree": 3, "disagree": 0}, "on_each_pair's_order": {"agree": 3, "disagree": 0}}, "PBE0-D3(BJ) against ωB97M-V": {"on_each_member's_sign": {"agree": 3, "disagree": 0}, "on_each_pair's_order": {"agree": 3, "disagree": 0}, "mean_difference": -0.303, "mean_absolute_difference_as_percent_of_the_mean_size": 2.6, "mean_absolute_difference_in_changes_between_members_as_percent_of_their_mean_size": 5.2}, "r²SCAN-D4 against ωB97M-V": {"on_each_member's_sign": {"agree": 3, "disagree": 0}, "on_each_pair's_order": {"agree": 3, "disagree": 0}, "mean_difference": -0.65, "mean_absolute_difference_as_percent_of_the_mean_size": 5.5, "mean_absolute_difference_in_changes_between_members_as_percent_of_their_mean_size": 12.1}, "B2GP-PLYP-D3(BJ) against ωB97M-V": {"on_each_member's_sign": {"agree": 3, "disagree": 0}, "on_each_pair's_order": {"agree": 3, "disagree": 0}, "mean_difference": -0.03, "mean_absolute_difference_as_percent_of_the_mean_size": 0.4, "mean_absolute_difference_in_changes_between_members_as_percent_of_their_mean_size": 1.7}, "CCSD(T) against ωB97M-V": {"on_each_member's_sign": {"agree": 3, "disagree": 0}, "on_each_pair's_order": {"agree": 3, "disagree": 0}, "mean_difference": 0.0733, "mean_absolute_difference_as_percent_of_the_mean_size": 0.7, "mean_absolute_difference_in_changes_between_members_as_percent_of_their_mean_size": 3.2}}}, {"quantity": "the adiabatic ionisation energy, in eV", "methods_and_checks": ["Single points in PySCF, in a triple-zeta basis with diffuse functions (quadruple zeta for CCSD(T)), on ωB97X-D3(BJ) structures, with a shared spin–orbit shift and, unless the value is vertical, zero-point energy. A member may never have been made. Each ion has the lowest form that any start reached. Other isomers weren't searched for, and may lie lower. The check that follows covers only the members that are marked as within it. On 23 measured adiabatic ionisation energies of transition metals' compounds (small oxides, carbonyls, Cp compounds and three monofluorides), ωB97M-V is off by a mean of 0.22 eV (2.9%), which passes the limit of 5% that was set beforehand, as do its trends."], "members": [{"member": "TiF4", "ωB97M-V": 14.38, "PBE0-D3(BJ)": 14.31, "r²SCAN-D4": 14.32, "B2GP-PLYP-D3(BJ)": 14.41, "CCSD(T)": 14.47}, {"member": "TiF3(NH2)", "ωB97M-V": 10.13, "PBE0-D3(BJ)": 10.04, "r²SCAN-D4": 9.96, "B2GP-PLYP-D3(BJ)": 10.1, "CCSD(T)": 10.18}, {"member": "Ti(NH2)4", "ωB97M-V": 8.12, "PBE0-D3(BJ)": 7.9, "r²SCAN-D4": 7.77, "B2GP-PLYP-D3(BJ)": 8.03, "CCSD(T)": 8.14}], "agreement": {"margin": 0.05, "all methods": {"on_each_member's_sign": {"agree": 3, "disagree": 0}, "on_each_pair's_order": {"agree": 3, "disagree": 0}}, "PBE0-D3(BJ) against ωB97M-V": {"on_each_member's_sign": {"agree": 3, "disagree": 0}, "on_each_pair's_order": {"agree": 3, "disagree": 0}, "mean_difference": -0.127, "mean_absolute_difference_as_percent_of_the_mean_size": 1.2, "mean_absolute_difference_in_changes_between_members_as_percent_of_their_mean_size": 2.4}, "r²SCAN-D4 against ωB97M-V": {"on_each_member's_sign": {"agree": 3, "disagree": 0}, "on_each_pair's_order": {"agree": 3, "disagree": 0}, "mean_difference": -0.193, "mean_absolute_difference_as_percent_of_the_mean_size": 1.8, "mean_absolute_difference_in_changes_between_members_as_percent_of_their_mean_size": 4.6}, "B2GP-PLYP-D3(BJ) against ωB97M-V": {"on_each_member's_sign": {"agree": 3, "disagree": 0}, "on_each_pair's_order": {"agree": 3, "disagree": 0}, "mean_difference": -0.03, "mean_absolute_difference_as_percent_of_the_mean_size": 0.5, "mean_absolute_difference_in_changes_between_members_as_percent_of_their_mean_size": 1.9}, "CCSD(T) against ωB97M-V": {"on_each_member's_sign": {"agree": 3, "disagree": 0}, "on_each_pair's_order": {"agree": 3, "disagree": 0}, "mean_difference": 0.0533, "mean_absolute_difference_as_percent_of_the_mean_size": 0.5, "mean_absolute_difference_in_changes_between_members_as_percent_of_their_mean_size": 1.1}}}, {"quantity": "the adiabatic electron affinity, in eV", "methods_and_checks": ["Single points in PySCF, in a triple-zeta basis with diffuse functions (quadruple zeta for CCSD(T)), on ωB97X-D3(BJ) structures, with a shared spin–orbit shift and, unless the value is vertical, zero-point energy. A member may never have been made. Each ion has the lowest form that any start reached. Other isomers weren't searched for, and may lie lower. The check that follows covers only the members that are marked as within it. On 36 measured adiabatic electron affinities of transition metals' compounds (mostly oxides and carbonyls, with only two halides), ωB97M-V is off by a mean of 0.20 eV (9.8%), which passes the limit of 12% that was set beforehand, as do its trends."], "members": [{"member": "TiF4", "ωB97M-V": 1.76, "PBE0-D3(BJ)": 1.57, "r²SCAN-D4": 1.15, "B2GP-PLYP-D3(BJ)": 1.63, "CCSD(T)": 1.65}, {"member": "TiF3(NH2)", "ωB97M-V": 1.29, "PBE0-D3(BJ)": 1.1, "r²SCAN-D4": 0.7, "B2GP-PLYP-D3(BJ)": 1.14, "CCSD(T)": 1.17}, {"member": "Ti(NH2)4", "ωB97M-V": 0.3, "PBE0-D3(BJ)": 0.11, "r²SCAN-D4": -0.14, "B2GP-PLYP-D3(BJ)": 0.08, "CCSD(T)": 0.13}], "agreement": {"margin": 0.05, "all methods": {"on_each_member's_sign": {"agree": 2, "disagree": 1}, "on_each_pair's_order": {"agree": 3, "disagree": 0}}, "PBE0-D3(BJ) against ωB97M-V": {"on_each_member's_sign": {"agree": 3, "disagree": 0}, "on_each_pair's_order": {"agree": 3, "disagree": 0}, "mean_difference": -0.19, "mean_absolute_difference_as_percent_of_the_mean_size": 17.0, "mean_absolute_difference_in_changes_between_members_as_percent_of_their_mean_size": 0.0}, "r²SCAN-D4 against ωB97M-V": {"on_each_member's_sign": {"agree": 2, "disagree": 1}, "on_each_pair's_order": {"agree": 3, "disagree": 0}, "mean_difference": -0.547, "mean_absolute_difference_as_percent_of_the_mean_size": 49.0, "mean_absolute_difference_in_changes_between_members_as_percent_of_their_mean_size": 11.6}, "B2GP-PLYP-D3(BJ) against ωB97M-V": {"on_each_member's_sign": {"agree": 3, "disagree": 0}, "on_each_pair's_order": {"agree": 3, "disagree": 0}, "mean_difference": -0.167, "mean_absolute_difference_as_percent_of_the_mean_size": 14.9, "mean_absolute_difference_in_changes_between_members_as_percent_of_their_mean_size": 6.2}, "CCSD(T) against ωB97M-V": {"on_each_member's_sign": {"agree": 3, "disagree": 0}, "on_each_pair's_order": {"agree": 3, "disagree": 0}, "mean_difference": -0.133, "mean_absolute_difference_as_percent_of_the_mean_size": 11.9, "mean_absolute_difference_in_changes_between_members_as_percent_of_their_mean_size": 4.1}}}, {"quantity": "the peak of the total cross section for ionisation by electrons, in Å²", "methods_and_checks": ["The binary-encounter-Bethe (BEB) model, on PySCF's Hartree–Fock orbitals with its threshold moved to DFT's ionisation energy, or on G₀W₀'s levels from ωB97X-D3(BJ). Both have core potentials beyond Ne. On 1 measured peak cross section of a transition metal's compound, BEB on Hartree–Fock's levels is off by 0.30 Å² (2.0%), but that is too few to judge."], "members": [{"member": "TiF4", "BEB on Hartree–Fock's levels": 6.53, "BEB on G₀W₀'s levels": 7.68}, {"member": "TiF3(NH2)", "BEB on Hartree–Fock's levels": 7.81, "BEB on G₀W₀'s levels": 9.38}, {"member": "Ti(NH2)4", "BEB on Hartree–Fock's levels": 14.4, "BEB on G₀W₀'s levels": 16.3}], "agreement": {"BEB on G₀W₀'s levels against BEB on Hartree–Fock's levels": {"on_each_member's_sign": {"agree": 3, "disagree": 0}, "on_each_pair's_order": {"agree": 3, "disagree": 0}, "mean_difference": 1.54, "mean_absolute_difference_as_percent_of_the_mean_size": 16.1, "mean_absolute_difference_in_changes_between_members_as_percent_of_their_mean_size": 9.5}}}, {"quantity": "the mean static electronic polarisability, in Å³", "methods_and_checks": ["ωB97M-V without its VV10 term, in PySCF, with all electrons in x2c-TZVPPall and diffuse functions. The polarisability is the electronic part alone, from the dipole in small static fields. The check that follows covers only the members that are marked as within it. On 16 measured polarisabilities (of hydrides, halides, three metallocenes and OsO4), ωB97M-V is off by a mean of 0.31 Å³ (3.6%), which passes the limit of 6% that was set beforehand, as do its trends."], "members": [{"member": "TiF4", "ωB97M-V": 4.89}, {"member": "TiF3(NH2)", "ωB97M-V": 6.47}, {"member": "Ti(NH2)4", "ωB97M-V": 11.7}]}]}